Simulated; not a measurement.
{"step": "Al(C2H5)2* + ScBr3* → Al(C2H5)2Br* + ScBr2*", "face": "Al₃Sc(111)", "about": "Part of a network of reactions for the thermal atomic layer deposition of Al3Sc on itself. The slab was cut from the crystal at rev-vdW-DF2's lattice (a = 4.094 Å), and is 7.3 Å thick, with its lowest 50% of atoms held and Al and Sc outermost. In rev-vdW-DF2 it had the lowest surface energy of 9 endings of 5 low-index faces that aren't polar, each in its smallest cell, at chemical potentials midway between those of the film's equilibria with its two neighbouring solids. In rev-vdW-DF2's tests of this slab with Cl, CO and an adatom, a finer k-mesh than the energies' moved an energy of adsorption by up to 0.03 eV (2.3%), a wider cell (where the site was the same) by 0.04 eV (2.8%), and more held layers by 0.11 eV (7.6%), where the percentages are of those energies' mean size.", "method": "Plane-wave PAW DFT in our DFT code. rev-vdW-DF2 made the structures and vibrations, from starts that learned potentials proposed, and r²SCAN+rVV10, optB88-vdW and RPBE are single points on those structures. optB88-vdW is close kin to rev-vdW-DF2, so their agreement shows little, and RPBE has no dispersion, so it binds large fragments too weakly. A star marks what is adsorbed. Each fragment is alone in its cell on a clean face, where a film that grows is crowded and rough. Energies are electronic, with no zero-point energy unless they say so. The slab is Al48Sc16, with its lowest 32 atoms held, in a cell of 1.16 nm² by 27.5 Å, with a dipole correction. Its k-mesh is 2×2 shifted for structures and 3×3 shifted for energies, which are extrapolated from a Gaussian smearing of 0.2 eV. Each energy had a search for lower electronic states. rev-vdW-DF2's also tested for a magnet, and the other methods have spin only where it found one. Wavenumbers are with the slab held still, so by the reduced mass the stretch of a bond to one of its atoms is too low, by up to about half where that atom is much the lighter. Reactants and products are each at their lowest found, and apart, from runs that aren't among those timed here. For a metal complex that any cycle doses, a whole silane, H2, O2, O3 and N2O, that is only among the forms in which it lands from the gas. Atoms count as bonded within 1.22 times the sum of their covalent radii plus 0.1 Å, and hollows of different stacking aren't told apart.", "search": "The learned potential PET-MAD began 18 scans and 40 guesses with the bonds half made, and refined the lowest, which it also tried at 24 other places. Another learned potential climbed from 32 copies of the lowest tops. DFT tried 3 of the lowest paths, and a lower one may exist. Moves between sites and conformers are taken to be faster than the step. One calculator jumped between all these structures, which is the likely cause of any warning on its trajectory's energy.", "known_errors": ["Against 15 barriers of small molecules on Ru, Rh, Ir and NiAl, derived from measurements (three are those of functionals that match molecular beams, one of them RPBE), the mean absolute error was 0.41 eV (46% of the mean size) in rev-vdW-DF2, 0.50 (55%) in r²SCAN+rVV10, 0.35 (39%) in optB88-vdW and 0.16 (18%) in RPBE. On average rev-vdW-DF2 put the 7 from the gas 0.56 eV (77%) too low, the 5 splittings on the surface 0.29 eV (31%) too low and the 3 recombinations 0.28 eV (22%) too high. In rev-vdW-DF2, 29 differences between them of over 0.2 eV (0.87 on average) were 58% off, and 86% had the right sign. So rev-vdW-DF2 missed our pass mark (0.2 eV and 25%, with differences under 50% off and 85% right in sign). RPBE met it. Trends between faces are barely tested. No measured case had a halogen, a precursor or a large ligand, or was on Mo or a silicide.", "In all 26 whole reactions that were checked against tabulated enthalpies (of metal halides, carbonyls and RuO₄), all four methods put the way from the gaseous precursor to the film too far uphill, by a mean 1.6 to 1.9 eV a molecule (47% to 57% of the mean size). Their spread doesn't show this error, and how it's shared among the steps is unknown.", "A random 162 steps were searched again on PET-MAD alone, about three times as hard and from another seed. In rev-vdW-DF2 its top was over 0.1 eV lower (about 14% of a typical barrier) in 24, and that much higher in 11. Only 10 of the lower ones were converged saddles that lead to the products, and those were at most 0.5 eV lower.", "As a test of the program alone, VASP made r²SCAN+rVV10 single points on the same structures for 1099 steps of smaller fragments without spin. Its barriers differed from our DFT code's by a mean 0.004 eV (0.6% of their mean size), and by at most 0.03."], "outcome": "The top is a saddle that was converged on DFT's forces, with a negative curvature along its mode. DFT relaxations from its two sides gave the structures before and after it. Those could stop at 0.05 eV/Å, so either may be a shelf and no true minimum.", "top_above_the_reactants_eV": {"rev-vdW-DF2": 1.25, "r²SCAN+rVV10": 1.33, "optB88-vdW": 1.23, "RPBE": 1.31, "range": "0.10 eV, 8% of their mean size (0.10 eV without RPBE)"}, "reaction_energy_eV": {"rev-vdW-DF2": 0.81, "r²SCAN+rVV10": 0.88, "optB88-vdW": 0.81, "RPBE": 0.84, "range": "0.07 eV, 8% of their mean size (0.07 eV without RPBE)", "signs": "agree"}, "rates": {"about": "By transition-state theory, at kT/h over the highest in free energy of the top and the two sides, with no tunnelling, diffusion or count of equivalent paths. Where two fragments meet, a constant is per site, and is to be multiplied by both coverages. The adsorbate's atoms vibrate harmonically on a rigid slab, with imaginary modes and those under 50 cm⁻¹ raised to that, which understates the entropy of what is loosely bound.", "°C": [200, 300, 400], "forward": {"rev-vdW-DF2_zero_point_change_to_the_top_eV": -0.03, "rev-vdW-DF2_prefactor_over_the_top_at_300_°C_per_s": "2.0e+12", "log10_rate_constant_per_s": {"rev-vdW-DF2": [-0.8, 1.5, 3.1], "r²SCAN+rVV10": [-1.6, 0.9, 2.6], "optB88-vdW": [-0.5, 1.7, 3.3], "RPBE": [-1.4, 1.0, 2.7], "range": [1.1, 0.8, 0.7], "range_without_RPBE": [1.1, 0.8, 0.7]}}, "backward": {"rev-vdW-DF2_zero_point_change_to_the_top_eV": 0.0, "rev-vdW-DF2_prefactor_over_the_top_at_300_°C_per_s": "1.5e+12", "log10_rate_constant_per_s": {"rev-vdW-DF2": [7.5, 8.3, 8.9], "r²SCAN+rVV10": [7.4, 8.2, 8.8], "optB88-vdW": [7.7, 8.5, 9.0], "RPBE": [7.2, 8.0, 8.7], "range": [0.5, 0.5, 0.3], "range_without_RPBE": [0.3, 0.3, 0.2]}}}, "in_rev-vdW-DF2": {"apart": {"Al(C2H5)2*": "Al to 2 Al and 1 Sc; C to 1 Sc; H to 1 Sc", "ScBr3*": "Sc to 3 Al; Br to 1 Sc (×3)", "Al(C2H5)2Br*": "Al to 2 Al and 1 Sc; Br to 1 Sc", "ScBr2*": "Sc to 3 Al and 2 Sc; Br to 1 Sc (×2)"}, "along_the_path": {"before": {"eV_against_the_top_on_the_structures_mesh": -0.8, "parting_Sc16–Br18_Å": 2.61, "forming_Al1–Br18_Å": 3.75, "bonded": "Al to 3 Al; Sc to 3 Al; Br to 1 Sc (×3)"}, "top": {"eV_against_the_top_on_the_structures_mesh": 0.0, "parting_Sc16–Br18_Å": 3.95, "forming_Al1–Br18_Å": 2.68, "bonded": "Al to 2 Al; Sc to 3 Al and 1 Sc; Br to 1 Sc (×2)"}, "after": {"eV_against_the_top_on_the_structures_mesh": -0.16, "parting_Sc16–Br18_Å": 5.04, "forming_Al1–Br18_Å": 2.74, "bonded": "Al to 2 Al and 1 Sc; C to 1 Sc; H to 1 Sc; Sc to 3 Al and 1 Sc; Br to 1 Sc; Br to 1 Al and 1 Sc"}}, "at_the_top": {"bonds_to_the_slab_Å": {"Al1–Al(s)": [2.81, 2.87], "Sc16–Al(s)": [2.83, 2.87, 3.01], "Sc16–Sc(s)": [3.64], "Br17–Sc(s)": [2.78], "Br18–Sc(s)": [2.78]}, "own_bonds_Å": {"Al1–C2": 2.0, "C2–C5": 1.53, "Al1–C9": 2.0, "C9–C12": 1.53, "Sc16–Br17": 2.59, "Al1–Br18": 2.68, "Sc16–Br19": 2.46}, "bader_charge_e": -0.24, "bader_charges_e": {"Al1": 1.79, "C2": -0.63, "C5": 0.01, "C9": -0.65, "C12": 0.03, "Sc16": 1.51, "Br17": -0.68, "Br18": -0.74, "Br19": -0.64}, "work_function_eV": {"clean": 4.43, "with_it": 4.73}, "d_band_centre_of_the_bonded_atoms_when_clean_eV": 1.95, "largest_move_of_a_slab_atom_Å": 0.25, "wavenumbers_cm-1": "28i 23 27 33 38 53 61 72 80 87 89 97 99 114 123 128 140 146 175 230 237 251 260 291 324 500 557 570 593 875 898 928 941 985 1004 1142 1175 1192 1218 1313 1346 1357 1385 1425 1429 1439 1445 2735 2762 2891 2902 2915 2921 2938 2957 2964 2991", "structure_Å": "Al1 0.00 0.00 2.28; C2 0.01 -1.67 3.37; H3 -0.52 -1.37 4.29; H4 1.07 -1.80 3.66; C5 -0.55 -3.00 2.88; H6 -0.60 -3.77 3.67; H7 -1.57 -2.90 2.47; H8 0.13 -3.43 2.10; C9 1.10 1.49 3.03; H10 1.64 1.04 3.88; H11 1.94 1.80 2.34; C12 0.37 2.76 3.47; H13 1.06 3.52 3.87; H14 -0.20 3.23 2.65; H15 -0.37 2.54 4.26; Sc16 -6.25 -0.76 2.19; Br17 -6.25 -3.29 2.77; Br18 -2.58 0.64 2.60; Br19 -6.77 0.90 3.93; Al(s) -0.59 1.27 -0.22; Al(s) 0.83 -1.25 -0.10; Sc(s) -6.39 -3.69 0.03; Al(s) -6.39 1.28 -0.02; Al(s) -4.90 -1.24 -0.24; Al(s) -7.89 -1.23 -0.12; Sc(s) -3.46 1.23 0.03"}}, "run_times": ["a search for a fragment's poses with the learned potential PET-MAD (79 atoms): 954 s on 16 vCPUs (AMD EPYC).", "a search for a step's saddles with the learned potential PET-MAD (83 atoms): 1,773 s on 16 vCPUs (AMD EPYC).", "rev-vdW-DF2 search for a saddle and its ends in our DFT code, with the learned potential PET-MAD choosing the steps, 2 runs (83 atoms): 599 to 696 s each on 16 vCPUs (AMD EPYC, Intel Xeon).", "rev-vdW-DF2 relaxation of a slab in our DFT code (64 atoms): 17 s on 16 vCPUs (AMD EPYC).", "rev-vdW-DF2 single point on a slab in our DFT code, with a search for lower electronic states, 3 runs (64 to 83 atoms): 16 to 239 s each on 16 vCPUs (AMD EPYC, Intel Xeon).", "r²SCAN+rVV10 single point on a slab in our DFT code, with a search for lower electronic states, 2 runs (64 to 83 atoms): 87 to 135 s each on 16 vCPUs (AMD EPYC, Intel Xeon).", "optB88-vdW single point on a slab in our DFT code, with a search for lower electronic states, 2 runs (64 to 83 atoms): 23 to 35 s each on 16 vCPUs (AMD EPYC).", "RPBE single point on a slab in our DFT code, with a search for lower electronic states, 2 runs (64 to 83 atoms): 19 to 21 s each on 16 vCPUs (AMD EPYC).", "searches for saddles and their ends with a learned potential, and not DFT (83 atoms): 57 s on one shared H100.", "rev-vdW-DF2 force constants of an adsorbate by finite differences in our DFT code, 4 runs (83 atoms): 477 to 841 s each on 16 vCPUs (AMD EPYC, Intel Xeon)."]}